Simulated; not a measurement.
{"property": "how strain changes a hop's barrier", "host": "zinc-blende GaSb", "formula": "GaSb", "defect": "an interstitial O", "symbol": "O_i", "method": "Plane-wave PAW DFT, in a supercell of 256 sites with one k-point away from Γ, Gaussian smearing of 0.01 eV and no symmetry, at 0 K and without vibrations, dispersion or spin–orbit coupling. The starts are the lowest form and the highest saddle of the lowest path for long-range travel that a search with elastic bands had found in r²SCAN, without strain and with an older build. r²SCAN relaxed the atoms to 0.005 eV/Å without strain, and to 0.01 at each strain of the series. The saddle, to twice those forces, came from a minimum-mode search that tested its curvature and order once but not its ends, and was mostly followed by relaxations across that mode and our own Newton steps along it. HSE06 and PBEsol each moved the atoms again, without strain. Each method has its own lattice and elastic constants, and its cutoff's middle is 570 eV in r²SCAN, 510 eV in HSE06 and 510 eV in PBEsol. Each relaxed cell was searched for lower electronic states. A strained one starts from the unstrained structure and magnetic order, so another form may come lower under strain. Dipoles come from the stress less the perfect supercell's, averaged over the defect's own symmetry.", "known_error": "This kind missed its check against measurements. The main methods missed five measured migration volumes, all small, by 93% of their mean size on average. Only one was in a host with a gap, germanium, where r²SCAN has the right sign but over twice the size. No saddle's anisotropy was checked. A migration volume can depend on the supercell's size, mostly in oxides and Ge. In r²SCAN a larger supercell changed 13 of 77 migration volumes by over 10% and 0.5 Å³, with a median of 19% among those. Ten of them were among the 32 in oxides, and two among the five in Ge.", "definitions": "Strain and stress are positive in tension. The conventional cell's a lies along x and its b in the plane of x and y, and tensors are listed as xx, yy, zz, yz, xz and xy. The elastic dipole is minus the formation energy's slope in the strain, with the atoms' chemical potentials fixed. The relaxation volume is that energy's slope in the pressure, where 1 Å³ is 6.24 meV/GPa. It's the crystal's change of volume at a fixed number of sites. An atom's listed neighbours are only its nearest, and may leave out bonds that are over about a tenth longer. The barrier is the saddle's energy over the lowest form's, which needn't lie beside it, and leaves out the defect's formation. The migration dipole is the saddle's less the mean over the lowest form's orientations, and a positive migration volume means that pressure raises the barrier. Under biaxial strain the crystal is a film on the named plane with a free face, and under uniaxial stress a bar along the named direction with free sides, both by linear elasticity. Slopes are for the printed orientation under each equivalent plane or direction. The series takes at each sign the one that lowers the energy most, as if the defect could turn, and does so for the form and the saddle separately, so it gives the easiest copy of this hop, which needn't be enough for long-range travel. The barrier's slopes hold only while a strain splits the lowest form's orientations by less than kT.", "notes": ["This charge needn't be the stable one at a given Fermi level."], "host_crystal": {"space_group": "F-43m", "a_b_c_Å": {"r²SCAN": [6.132, 6.132, 6.132], "HSE06": [6.141, 6.141, 6.141], "PBEsol": [6.111, 6.111, 6.111]}, "volume_per_atom_Å3": {"r²SCAN": 28.82, "HSE06": 28.94, "PBEsol": 28.53}, "bulk_modulus_GPa": {"r²SCAN": 54, "HSE06": 54, "PBEsol": 48}, "elastic_constants_in_r²SCAN_GPa": {"C11": 87, "C12": 37, "C44": 44}, "band_gap_eV": {"r²SCAN": 0.42, "HSE06": 0.73}, "gap_under_pressure_meV_per_GPa": {"r²SCAN": 141.1, "HSE06": 152.6}}, "lowest_form": {"charge": 0, "net_spin_μB": 0, "structure_in_r²SCAN": {"point_group_within_0.04_Å": "m", "in_words": "One O lies between the sites, with 1 Ga at 1.81 Å and 1 Sb at 1.93 Å. The host's other largest moves are Sb by 0.51 Å and Ga by 0.37 Å.", "nearest_atoms_Å": ["O 0.00 0.00 0.00", "Ga 0.73 -0.73 -1.49", "Sb -1.32 1.31 0.53"]}, "Bader_charges_and_volumes_in_r²SCAN": "O -1.28 e and 17.8 Å³; the perfect host's Ga +0.38 e and 20.9 Å³; the perfect host's Sb -0.38 e and 36.8 Å³", "elastic_dipole_eV": {"r²SCAN": [4.8, 4.8, 4.9, 2.5, -2.5, -2.6], "HSE06": [5.0, 5.0, 5.1, 2.6, -2.6, -2.6], "PBEsol": [4.4, 4.4, 4.5, 2.2, -2.2, -2.1]}, "relaxation_volume_Å3": {"r²SCAN": 14.5, "HSE06": 15.1, "PBEsol": 14.8}}, "saddle": {"charge": 0, "net_spin_μB": 0, "structure_in_r²SCAN": {"point_group_within_0.04_Å": "mm2", "in_words": "One O lies between the sites, with 1 Ga at 1.82 Å. The host's other largest moves are Ga by 0.45 Å.", "nearest_atoms_Å": ["O 0.00 0.00 0.00", "Ga 0.00 0.00 -1.82"]}, "Bader_charges_and_volumes_in_r²SCAN": "O -1.17 e and 15.9 Å³", "elastic_dipole_eV": {"r²SCAN": [4.2, 4.2, 6.3, 0.0, 0.0, -1.5], "HSE06": [4.1, 4.1, 6.7, 0.0, 0.0, -1.3], "PBEsol": [4.0, 4.0, 6.2, 0.0, 0.0, -1.2]}, "relaxation_volume_Å3": {"r²SCAN": 14.6, "HSE06": 14.9, "PBEsol": 15.9}}, "hop": {"largest_moves_between_its_ends": "O by (-1.0, 1.0, 0.0) Å", "barrier_eV": {"r²SCAN": 1.29, "HSE06": 1.42, "PBEsol": 1.01}, "migration_dipole_eV": {"r²SCAN": [-0.7, -0.7, 1.5, 0.0, 0.0, -1.5], "HSE06": [-0.9, -0.9, 1.7, 0.0, 0.0, -1.3], "PBEsol": [-0.4, -0.4, 1.8, 0.0, 0.0, -1.2]}, "migration_volume_Å3": {"r²SCAN": 0.1, "HSE06": -0.2, "PBEsol": 1.1}, "slopes_of_the_barrier": {"meV_per_%_of_biaxial_strain": {"(0 0 1)": {"r²SCAN": 26, "HSE06": 33, "PBEsol": 24}, "(0 1 0), (1 0 0)": {"r²SCAN": -14, "HSE06": -15, "PBEsol": -17}}, "meV_per_%_of_strain_under_uniaxial_stress": {"[1 1 0]": {"r²SCAN": 28, "HSE06": 29, "PBEsol": 24}, "[1 -1 0]": {"r²SCAN": -3, "HSE06": 3, "PBEsol": -1}, "[1 0 -1], [0 1 1], [0 1 -1], [1 0 1]": {"r²SCAN": -7, "HSE06": -7, "PBEsol": -8}}}, "classical_rates_with_an_assumed_prefactor_of_1e13_per_s": {"at_400_°C": {"log10_of_hops_per_s": {"r²SCAN": 3.3, "HSE06": 2.3, "PBEsol": 5.4}, "factor_at_1_GPa_of_pressure": {"r²SCAN": 0.99, "HSE06": 1.0, "PBEsol": 0.89}, "range_of_the_methods_in_decades": 3.1}}}, "agreement_of_the_methods": "Each of the defect's volumes and slopes has 3 methods. Of the 7 that aren't close to zero, they differ on the sign of 1 (the migration volume), and their range is a median 19% of the largest size.", "series_in_r²SCAN": {"hydrostatic_pressure": {"volume_change_%": [-1.5, 0.0, 1.5], "pressure_GPa": [0.83, 0.0, -0.77], "lowest_form": {"change_in_formation_energy_meV": [74, 0, -72], "mean_distance_from_O_to_its_1_nearest_Ga_Å": [1.809, 1.809, 1.81]}, "saddle": {"change_in_formation_energy_meV": [74, 0, -73], "mean_distance_from_O_to_its_1_nearest_Ga_Å": [1.815, 1.816, 1.818]}, "barrier_eV": [1.293, 1.292, 1.292]}, "biaxial_strain_on_(0 0 1)_unless_another_is_named": {"strain_%": [-2.0, -1.0, 0.0, 1.0, 2.0], "stress_GPa": [-1.99, -0.96, 0.0, 0.89, 1.71], "volume_change_per_unit_strain": 1.15, "lowest_form": {"change_in_formation_energy_meV": [111, 56, 0, -56, -111], "mean_distance_from_O_to_its_1_nearest_Ga_Å": [1.81, 1.81, 1.809, 1.81, 1.809]}, "saddle": {"plane": ["(0 0 1)", "(0 0 1)", null, "(0 1 0)", "(0 1 0)"], "change_in_formation_energy_meV": [54, 28, 0, -72, -149], "mean_distance_from_O_to_its_1_nearest_Ga_Å": [1.818, 1.817, 1.816, 1.819, 1.821]}, "barrier_eV": [1.236, 1.265, 1.292, 1.276, 1.254]}, "uniaxial_stress_along_[1 1 0]_unless_another_is_named": {"strain_%": [-1.0, 0.0, 1.0], "stress_GPa": [-0.92, 0.0, 0.87], "volume_change_per_unit_strain": 0.56, "lowest_form": {"direction": ["[1 1 0]", null, "[1 -1 0]"], "change_in_formation_energy_meV": [0, 0, -53], "mean_distance_from_O_to_its_1_nearest_Ga_Å": [1.809, 1.809, 1.809]}, "saddle": {"direction": ["[1 1 0]", null, "[1 0 -1]"], "change_in_formation_energy_meV": [-1, 0, -36], "mean_distance_from_O_to_its_1_nearest_Ga_Å": [1.817, 1.816, 1.818]}, "barrier_eV": [1.291, 1.292, 1.31]}}, "run_times": ["r²SCAN relaxation and search for lower states of the perfect supercell, in the DFT code (256 atoms): 449 s on 32 vCPUs (AMD EPYC).", "r²SCAN relaxation and search for lower states, in the DFT code (257 atoms): 1,946 s on 32 vCPUs (Intel Xeon).", "r²SCAN relaxations and searches for lower states under strain of the perfect supercell, in the DFT code, 6 runs (256 atoms): 1,095 to 3,471 s each on 32 vCPUs (AMD EPYC, Intel Xeon).", "r²SCAN relaxations and searches for lower states under strain, in the DFT code, in which at least one calculation stopped for want of memory (257 atoms): 3,152 s on 32 vCPUs (Intel Xeon).", "r²SCAN relaxations and searches for lower states under strain, in the DFT code (257 atoms): 7,147 s on 32 vCPUs (Intel Xeon).", "r²SCAN saddle search and search for lower states, in the DFT code (257 atoms): 11,640 s on 32 vCPUs (Intel Xeon).", "r²SCAN saddle searches and searches for lower states under strain, in the DFT code (257 atoms): 17,589 s on 32 vCPUs (Intel Xeon).", "HSE06 relaxation and search for lower states of the perfect supercell, in the DFT code (256 atoms): 140 s on one H200.", "HSE06 relaxation and search for lower states, in the DFT code (257 atoms): 196 s on one H100.", "HSE06 saddle search and search for lower states, in the DFT code (257 atoms): 195 s on one H100.", "PBEsol relaxation and search for lower states of the perfect supercell, in the DFT code (256 atoms): 300 s on 32 vCPUs (AMD EPYC).", "PBEsol relaxation and search for lower states, in the DFT code (257 atoms): 490 s on 32 vCPUs (Intel Xeon).", "PBEsol saddle search and search for lower states, in the DFT code (257 atoms): 364 s on 32 vCPUs (AMD EPYC)."]}